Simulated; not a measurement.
{"series": "The size of Re on a site of Ta in metals", "what_changes": "the host", "about": "These values are gathered from the members' own records, and the series may have further members that aren't given here. A pair of members is compared in the methods that have both. The methods disagree on it if two put it in opposite orders, each by more than any stated margin, and it's otherwise too close to tell if one is within that margin. Signs are counted likewise. A percentage is null where the mean size is within the margin. Agreement between methods doesn't show that they're right.", "quantities": [{"quantity": "the relaxation volume, in Å³", "methods_and_checks": ["Plane-wave PAW DFT, from supercells' stresses, with each method on its own lattice. On about 4×4×4 k-points the main method (PBEsol, or RPBE in Fe, Co and Ni) missed 63 measured volumes of solutes and vacancies in elemental metals by just over 25% of their mean size on average, with every clear sign right, which narrowly fails a mark that was set beforehand. It was worst in iron and for both vacancies that were checked, whose contractions came out about twice the measured ones. No compound was checked. The series' departures from straight lines depend on the k-mesh, and are unsure."], "members": [{"member": "WC-type TaN", "PBEsol": -2.3, "r²SCAN": -2.2, "RPBE": -2.3}, {"member": "rock-salt TaC", "PBEsol": -2.0, "r²SCAN": -1.9, "RPBE": -2.0}], "agreement": {"margin": 0.7, "all methods": {"on_each_member's_sign": {"agree": 2, "disagree": 0}, "on_each_pair's_order": {"agree": 0, "disagree": 0, "too_close_to_tell": 1}}, "r²SCAN against PBEsol": {"on_each_member's_sign": {"agree": 2, "disagree": 0}, "on_each_pair's_order": {"agree": 0, "disagree": 0, "too_close_to_tell": 1}, "mean_difference": 0.1, "mean_absolute_difference_as_percent_of_the_mean_size": 4.7, "mean_absolute_difference_in_changes_between_members_as_percent_of_their_mean_size": null}, "RPBE against PBEsol": {"on_each_member's_sign": {"agree": 2, "disagree": 0}, "on_each_pair's_order": {"agree": 0, "disagree": 0, "too_close_to_tell": 1}, "mean_difference": 0.0, "mean_absolute_difference_as_percent_of_the_mean_size": 0.0, "mean_absolute_difference_in_changes_between_members_as_percent_of_their_mean_size": null}}}]}